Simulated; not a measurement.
{"formula": "Pr3OsO7", "space_group": "Cmcm", "property": "altermagnetism and spin splitting", "method": {"name": "r²SCAN", "program": "our DFT code", "known_error": "Its classing of a given order agreed with a second analysis for all 137 antiferromagnets in our tests, so it is as sure as the calculated order and structure."}, "notes": ["The class leaves out the moments of the 4f electrons that are held in the core, and so holds only while those have no order of their own.", "The values leave out spin–orbit coupling.", "The remaining notes are on the crystal's structure and ground state.", "Pr is calculated as trivalent, with its 4f electrons held in the core, so their moment and levels are left out. Its PAW file is pslibrary's, regenerated with an added f projector that was set by agreement with VASP.", "Pr's filled 4f level can really lie above the anions' bands, and narrow the gap greatly.", "With spin–orbit coupling a gap in r²SCAN is usually too narrow, so it needn't be nearer the real one than the gap without.", "The ground state's values with spin–orbit coupling are our DFT code's without it, plus the changes that VASP finds in r²SCAN, since our DFT code can't add it with our PAW files that hold 4f electrons in the core.", "The magnetic orders were compared without spin–orbit coupling, which is strong on Os, and can change which is lowest.", "r²SCAN can choose the wrong magnetic order, or give one to a crystal that really has none."], "caution": "The crystal's structure or ground state is in some doubt; see the notes after the results.", "structure": {"cell": {"a": 11.078, "b": 7.501, "c": 7.592}, "sites": [["Pr", "4a", 0, 0, 0], ["Pr", "8g", 0.2229, 0.3078, 0.25], ["Os", "4b", 0, 0.5, 0], ["O", "4c", 0, 0.4271, 0.25], ["O", "8g", 0.1313, 0.0282, 0.25], ["O", "16h", 0.124, 0.3157, 0.5381]], "relaxed_in": "r²SCAN", "starting_structure": "a calculated one from the Materials Project"}, "values": {"is_altermagnet_without_4f_moments": false, "largest_spin_moment_within_a_sphere_without_4f_moments_μB": 1.33, "best_other_order_less_best_altermagnet_meV_per_magnetic_atom": -3.1}, "ground_state": {"method": "r²SCAN", "program": "our DFT code", "energy_above_hull_meV_per_atom": 0, "magnetic_order_without_4f_moments": "antiferromagnetic"}, "notes_on_the_results": {"notes": ["In the calculated order, spins are opposed in all of the Os–Os pairs at 3.80 Å. The real crystal's pattern can be another.", "It isn't an altermagnet, since a translation takes one spin's atoms to the other's, which makes the two spins' bands the same at every k-point. Of the orders that were searched, the best altermagnet lies 3.1 meV per Os higher. That compares the best order of each sort on the structure and k-points of the search's rougher runs, and so leaves out what each gains by relaxing.", "The remaining notes are on the crystal's structure and ground state.", "The ground state's band edges weren't searched for again with spin–orbit coupling, so its gap with that may be too wide.", "Without a U, the gap in r²SCAN of a compound with moments on an open d shell can be several times too narrow."]}}